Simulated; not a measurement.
{"series": "Loss of Cl from ZrClₙ(OMe)₄₋ₙ as a radical, in the gas", "what_changes": "the number of Cl ligands, n", "about": "These values are gathered from the members' own records, and the series may have further members that aren't given here. A pair of members is compared in the methods that have both. The methods disagree on it if two put it in opposite orders, each by more than any stated margin, and it's otherwise too close to tell if one is within that margin. Signs are counted likewise. A percentage is null where the mean size is within the margin. Agreement between methods doesn't show that they're right.", "quantities": [{"quantity": "the reaction's enthalpy at 298 K, in kJ/mol", "methods_and_checks": ["Single points, in Gaussian bases, on PBE0-D3(BJ) structures, with shared vibrational and spin–orbit terms. CCSD(T) is in a triple-zeta basis, with MP2's correction to quadruple zeta. A member may never have been made. The check that follows covers only the members that are marked as within it. On 30 measured transition metals' bond enthalpies (nearly all to F, Cl or methyl, and none of them to Zr or Hf), ωB97M-V is off by a mean of 18 kJ/mol (4.8%), and passes the marks that were set beforehand."], "members": [{"member": "ZrCl(OMe)3", "ωB97M-V": 504.9, "PBE0-D3(BJ)": 497.5, "r²SCAN-D4": 501.3, "ωB97M(2)": 500.5, "CCSD(T)": 496.4}, {"member": "ZrCl3(OMe)", "ωB97M-V": 484.7, "PBE0-D3(BJ)": 482.5, "r²SCAN-D4": 488.9, "ωB97M(2)": 483.2, "CCSD(T)": 479.5}, {"member": "ZrCl4", "ωB97M-V": 473.1, "PBE0-D3(BJ)": 473.3, "r²SCAN-D4": 481.3, "ωB97M(2)": 473.0, "CCSD(T)": 469.7}], "agreement": {"margin": 4.0, "all methods": {"on_each_member's_sign": {"agree": 3, "disagree": 0}, "on_each_pair's_order": {"agree": 3, "disagree": 0}}, "PBE0-D3(BJ) against ωB97M-V": {"on_each_member's_sign": {"agree": 3, "disagree": 0}, "on_each_pair's_order": {"agree": 3, "disagree": 0}, "mean_difference": -3.13, "mean_absolute_difference_as_percent_of_the_mean_size": 0.7, "mean_absolute_difference_in_changes_between_members_as_percent_of_their_mean_size": 23.9}, "r²SCAN-D4 against ωB97M-V": {"on_each_member's_sign": {"agree": 3, "disagree": 0}, "on_each_pair's_order": {"agree": 3, "disagree": 0}, "mean_difference": 2.93, "mean_absolute_difference_as_percent_of_the_mean_size": 1.1, "mean_absolute_difference_in_changes_between_members_as_percent_of_their_mean_size": 37.1}, "ωB97M(2) against ωB97M-V": {"on_each_member's_sign": {"agree": 3, "disagree": 0}, "on_each_pair's_order": {"agree": 3, "disagree": 0}, "mean_difference": -2.0, "mean_absolute_difference_as_percent_of_the_mean_size": 0.4, "mean_absolute_difference_in_changes_between_members_as_percent_of_their_mean_size": 13.5}, "CCSD(T) against ωB97M-V": {"on_each_member's_sign": {"agree": 3, "disagree": 0}, "on_each_pair's_order": {"agree": 3, "disagree": 0}, "mean_difference": -5.7, "mean_absolute_difference_as_percent_of_the_mean_size": 1.2, "mean_absolute_difference_in_changes_between_members_as_percent_of_their_mean_size": 16.0}}}, {"quantity": "the length of the bond that breaks, in Å", "methods_and_checks": ["Relaxed in PBE0-D3(BJ), in the DFT code. On 33 measured gas-phase bond lengths, PBE0-D3(BJ) is off by a mean of 0.009 Å (0.5%), and passes the marks that were set beforehand."], "members": [{"member": "ZrCl(OMe)3", "PBE0-D3(BJ)": 2.393}, {"member": "ZrCl3(OMe)", "PBE0-D3(BJ)": 2.343}, {"member": "ZrCl4", "PBE0-D3(BJ)": 2.316}]}]}